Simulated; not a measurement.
{"formula": "C2H4CdN8O2", "space_group": "P-1", "property": "point defect", "of": {"defect": "Cl on O's site", "site": ["O", "2i", 0.1465, 0.4175, 0.6959]}, "method": {"name": "r²SCAN+rVV10 supercell at one k-point, searched from several starting structures in PBEsol, corrected for its size, and set against HSE06's band edges", "program": "VASP 6.6.1, with our DFT code for the band edges and the permittivity, and pydefect 0.10.1 for the correction"}, "notes": ["Only the nearest neighbours are listed, so longer bonds may be left out.", "The remaining notes are on the crystal's structure and ground state.", "The gap in r²SCAN+rVV10 is typically 20 to 30% too narrow, by our tests."], "caution": "Some of these results are doubtful; see the notes after them.", "values": {"stable_charges": null, "transition_levels": null, "formation_energy_with_fermi_level_at_valence_band_top_eV": null, "formation_energy_with_fermi_level_in_mid_gap_eV": null}, "structure": {"cell": {"a": 6.518, "b": 8.926, "c": 13.06, "alpha": 75.16, "beta": 81.02, "gamma": 68.21}, "sites": [["Cd", "2i", 0.2316, 0.4733, 0.2798], ["Cd", "2i", 0.2362, 0.9959, 0.2104], ["C", "2i", 0.2355, 0.642, 0.0382], ["C", "2i", 0.2417, 0.4796, 0.0364], ["C", "2i", 0.2603, 0.9807, 0.4533], ["C", "2i", 0.2649, 0.8175, 0.4552], ["O", "2i", 0.1465, 0.4175, 0.6959], ["O", "2i", 0.1464, 0.9507, 0.7475], ["O", "2i", 0.3687, 0.1153, 0.812], ["O", "2i", 0.3789, 0.6167, 0.7525], ["N", "2i", 0.2204, 0.6863, 0.13], ["N", "2i", 0.2239, 0.3714, 0.1262], ["N", "2i", 0.2248, 0.8395, 0.1013], ["N", "2i", 0.2369, 0.2378, 0.0945], ["N", "2i", 0.2407, 0.8852, 0.9976], ["N", "2i", 0.2477, 0.1987, 0.4951], ["N", "2i", 0.2479, 0.7627, 0.9553], ["N", "2i", 0.249, 0.0456, 0.5362], ["N", "2i", 0.2557, 0.5755, 0.5], ["N", "2i", 0.2569, 0.2241, 0.3916], ["N", "2i", 0.2622, 0.2637, 0.9905], ["N", "2i", 0.2584, 0.6978, 0.5398], ["N", "2i", 0.266, 0.4158, 0.9514], ["N", "2i", 0.2608, 0.6196, 0.3966], ["N", "2i", 0.2642, 0.0895, 0.362], ["N", "2i", 0.2668, 0.7722, 0.3651], ["H", "2i", 0.1875, 0.9786, 0.67], ["H", "2i", 0.1994, 0.4282, 0.6209], ["H", "2i", 0.228, 0.3051, 0.7341], ["H", "2i", 0.2296, 0.8327, 0.7724], ["H", "2i", 0.315, 0.6276, 0.6864], ["H", "2i", 0.2901, 0.0453, 0.8019], ["H", "2i", 0.3269, 0.5397, 0.8087], ["H", "2i", 0.3243, 0.1335, 0.8847]], "relaxed_in": "r²SCAN+rVV10", "starting_structure": "a measured one from the Crystallography Open Database"}, "ground_state": {"method": "r²SCAN+rVV10", "program": "our DFT code", "energy_above_hull_meV_per_atom": 214, "magnetic_order": "none"}, "notes_on_the_results": {"notes": ["Charges from +1 to −1 were calculated, in a supercell of 136 atoms whose images lie 8.9 Å apart. There, at one mean-value k-point, away from Γ, VASP relaxed 15 defect structures with PBEsol, and then, with r²SCAN+rVV10, the best at each charge that the defect held. A relaxation stops, often at its first step in the second functional, once it is predicted to gain under 4 meV more in the first or 8 meV in the second, and that gain is counted. One that runs out of steps may have up to 50 meV left. The size correction (after Kumagai and Oba) uses a static permittivity of 4.8 to 5.8 by axis. Of two sites it is on the one that is lowest at a charge of +1, by 0.20 eV in PBEsol. Its other charges were started only there, and on another site its levels may differ. Of the four sites that O has, only three were calculated.", "The band edges are HSE06's, by our DFT code, 4.8 eV apart. Aligned by the mean electrostatic potential, HSE06's valence-band top lies 0.37 eV below r²SCAN+rVV10's, and its conduction-band bottom 0.52 eV above r²SCAN+rVV10's, whose gap is 3.96 eV with the supercell's settings. Unless it is said below, a deep level stays put while those edges move, so its depth changes by that edge's shift.", "The defect's levels aren't settled, since at a charge of 0 and −1 a run didn't finish or didn't settle.", "The study goes on without counting those runs of the defect, so none of the numbers below is settled. As the Fermi level rises through the gap, the defect's charge goes from +1 to 0, then −1. (+1/0) lies 2.65 eV above the valence-band top and 2.19 eV below the conduction-band bottom: its electron traps itself on and around one N (one with 1 Cd and 2 N neighbours). That comes from the closed shell's own orbital, counted from the band edge, which avoids the self-interaction that spreads such a carrier. This level moves with that edge, so HSE06's shift is no part of its depth. In our tests an electron that spreads this far over its neighbours came out up to 1 eV deeper than in HSE06, where that charge often wasn't stable. (0/−1) isn't settled: it comes out 3.97 eV above the valence-band top and 0.88 eV below the conduction-band bottom, but would move towards the trapped electron's level by as much as that one is too deep. The crossing (+1/−1) doesn't depend on that, and lies 3.31 eV above the valence-band top. A missing state could only deepen the donor level.", "At a charge of +1, it has 2 H at 1.93 to 2.02 Å, where O had 2 H at 0.98 Å, and 3 H atoms have moved 0.9 to 1.2 Å away from the defect's site. At a charge of −1, it has 2 H at 2.16 to 2.49 Å and 1 Cd at 2.42 Å, where O had 2 H at 0.98 Å and 1 Cd at 2.29 Å (of which 1 H is now 2.74 Å away), and lies 0.5 Å off the site, and 2 H atoms have moved 1.6 to 2.0 Å away from the defect's site. At a charge of 0 the defect has the trapped electron. 34% of its orbital is on one N, with 58% in all on three more N nearby. The first N's 2 bonds to N, of 1.31 Å, lengthen by between 0.04 and 0.08 Å, and its bond to Cd, of 2.39 Å, shortens by 0.14 Å. Farther out, two H at 4.07 to 5.60 Å move most, by 0.34 to 0.45 Å.", "Formation energy, not settled: 1.96 eV with the Fermi level in mid-gap (−0.47 eV at the valence-band top and 1.30 eV at the conduction-band bottom), with chemical potentials, counted from the elements at 0 K, of −2.52 eV for Cl and −2.47 eV for O, in equilibrium with solid CdO from the Materials Project, solid CdCO₃ from the Materials Project, solid C₃H₆N₆, solid NH₄CH₂O₂N from the Materials Project and solid Cd(NH₃)₂Cl₂ from the Materials Project. By these energies the crystal can't form from H₂, N₂ and O₂ at 1000 K and 1 bar (−0.71 eV for H, −1.03 eV for N and −1.10 eV for O), so, of the growths that its competing phases allow, the one that needs the least of those gases is taken, whether or not it is the best. Where the energy is below zero, the defect would form until it had moved the Fermi level. These energies put the crystal 201 meV per atom above its competing phases of other formulas, so it is taken as level with them, which narrows the chemical potentials' range or fixes them.", "At a charge of 0 the defect can capture a hole from the valence-band top, which frees 2.65 eV. Its luminescence isn't settled, since its levels aren't, so these numbers are only for information. The atoms then move, by 3.8 amu^½ Å in mass-weighted distance, and give 1.26 eV to phonons, so the emission peaks at 1.39 eV. Of that relaxation, 0.23 eV is the correction for the cell's size, mostly for the ions' polarisation beyond it. The motion and its forces are only those within the cell. By the forces that set off that motion, the phonons' mean energy is 121 meV, and so the Huang–Rhys factor is 10. That makes the band 0.92 eV wide at half its height in the cold, and 0.93 eV at 300 K. The two states' parabolas cross 0.38 eV up, which is the classical barrier to capture without light. Any error in HSE06's gap passes into these energies.", "At a charge of 0 and −1 at least one starting structure didn't settle, or rearranged the whole cell, and is left out. It didn't settle on every site, so a lower one may have been missed."], "on_the_method": {"known_error": "Twenty donors' levels were 0.15 eV from measured ones on average, but the seven deeper than 0.1 eV were 0.4 off and the worst 1.4; formation energies were 0.5 eV off for Schottky and Frenkel pairs, nearly all in halides, and a like calculation of neutral oxygen vacancies was 0.8 eV off."}}, "run_times": {"this_property": ["Our DFT code, r²SCAN single point, 2 runs (68 atoms): 10 s (18 k-points) and 26 s (72 k-points) on 16 vCPUs (AMD EPYC).", "Our DFT code, r²SCAN single point with band energies, 3 runs (68 atoms): from 19 s (32 k-points, bands at 4 k-points) to 34 s (18 k-points, bands at 70 k-points) on 16 vCPUs, summing to 84 s.", "Our DFT code, HSE06 single point with band energies (68 atoms, 12 k-points, bands at 1 k-point): 3.1 min on 32 vCPUs (Intel Xeon).", "Our DFT code, r²SCAN DFPT Γ-point phonons, permittivity and Born charges with their ground state (68 atoms, 18 k-points, further k-points of its own for the field's response): 3.7 min on 16 vCPUs (AMD EPYC).", "pydefect, finite-size charge corrections, 23 runs: 2 to 4 s each on 4 vCPUs, summing to 67 s.", "Its runs, timed or not, include those on the perfect crystal, and any on an element, but not those behind its hull of competing phases."]}}